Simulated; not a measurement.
{"formula": "MgPtF6", "space_group": "C2/m", "property": "effective masses", "method": {"name": "r²SCAN+rVV10 without spin–orbit coupling or phonons, as the bare bands' conductivity masses, averaged over each edge's carriers at 300 K", "program": "The DFT code and BoltzTraP2 26.3.1"}, "notes": ["A carrier's mass is the harmonic mean over directions.", "The distance to the next band is the least at one k-point, among the states within 0.1 eV of the edge.", "Spin–orbit coupling on its heavy atoms can change the masses markedly.", "Values are capped at 50 mₑ. A heavier mass is only rough, and the interpolation's noise can make it far too light.", "Coordinates of k are in the reciprocal axes of the conventional cell.", "The remaining notes are on the crystal's structure and ground state.", "In our tests on compounds of Rh, Ir, Pd, Pt or Au with oxygen or a halogen, the gap in r²SCAN+rVV10 was typically 30 to 50% narrower than HSE06's, which may itself be too wide."], "caution": "Some of these results are doubtful; see the notes after them.", "structure": {"cell": {"a": 4.947, "b": 8.172, "c": 4.953, "beta": 103.25}, "sites": [["Mg", "2a", 0, 0, 0], ["Pt", "2d", 0, 0.5, 0.5], ["F", "4i", 0.2455, 0, 0.7429], ["F", "8j", 0.2391, 0.3472, 0.7475]], "relaxed_in": "r²SCAN+rVV10", "starting_structure": "a calculated one from the Alexandria database"}, "values": {"electron_mass_mₑ": 3.4, "electron_masses_by_direction_mₑ": {"at 6° from [101]": 1.5, "along b": 6.2, "at 6° from [10−1]": 18}, "electron_mass_within_layers_mₑ": 2.7, "electron_density_of_states_mass_mₑ": 5.6, "effective_density_of_conduction_states_at_300_K_per_cm3": 3.3e+20, "conduction_bottom_at": "zone-boundary point k = (0, 1, 0.5)", "distance_to_the_next_conduction_band_eV": 0.09, "hole_mass_mₑ": 4.7, "hole_masses_by_direction_mₑ": {"at 8° from [10−1]": 2.8, "at 8° from [101]": 3.7, "along b": "over 50"}, "hole_mass_within_layers_mₑ": 3.2, "hole_density_of_states_mass_mₑ": 11, "effective_density_of_valence_states_at_300_K_per_cm3": 9.6e+20, "valence_top_at": "zone-boundary point k = (0.5, 0.5, −0.5)", "distance_to_the_next_valence_band_eV": 0.2}, "ground_state": {"method": "r²SCAN+rVV10", "program": "dft", "energy_above_hull_meV_per_atom": 51, "magnetic_order": "none"}, "notes_on_the_results": {"notes": ["Holes, whose edge lies at the zone-boundary point k = (0.5, 0.5, −0.5): 2.82 mₑ at 8° from [10−1], 3.74 at 8° from [101] and 97 along b, with a harmonic mean of 4.74. Within the layers the mass runs from 2.82 mₑ at 8° from [10−1] to 3.74 at 8° from [101], with a harmonic mean of 3.22. Their density-of-states mass, with all bands and valleys, is 11.4 mₑ. At the edge's own wavevector, the next band lies 0.48 eV lower. Among the states within 0.1 eV of the edge, that vertical distance falls to about 0.20 eV.", "With spin–orbit coupling the valence top is at Γ, so the holes' masses may differ from these.", "The remaining notes are on the crystal's structure and ground state.", "The crystal lies 51 meV per atom above another structure of this formula, one built by analogy with a form of MgPdF₆, in space group R-3."], "on_the_method": {"known_error": "We have no test on bands as narrow as its electrons' and holes', whose masses depend strongly on the functional, and whose real carriers often hop as small polarons."}}, "run_times": {"this_property": ["r²SCAN+rVV10 single point with band energies, 3 runs (8 atoms, 96 k-points): from 7 s (bands at 59 k-points) to 12 s (bands at 159 k-points) on 4 vCPUs (AMD EPYC), summing to 26 s.", "r²SCAN+rVV10 single point with band energies, 3 runs (8 atoms, 96 k-points): from 7 s (bands at 289 k-points) to 9 s (bands at 320 k-points) on 16 vCPUs (AMD EPYC), summing to 23 s.", "BoltzTraP2, band interpolation and Boltzmann transport (8 atoms, 4 bands, 467 irreducible k-points): 10 s on 4 vCPUs (AMD EPYC).", "Together these used 8.5 vCPU-minutes."]}}